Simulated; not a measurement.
{"title": "Ligand exchange on a hydrogen-ended face, on diamond(111), with one H on each top C atom: HfCl₄ binds at C–H and loses Cl as HCl", "sort": "ligand exchange on a hydrogen-ended face", "process": "Steps of this sort occur in a precursor's half-cycle of atomic layer deposition. These molecules and this surface are one of many combinations that were calculated for comparison, and need not be a working process.", "equation": "C–H* + HfCl₄ → C–HfCl₃* + HCl", "notation": "A star marks what is bound to the surface.", "surface": "diamond(111), with one H on each top C atom", "molecules": ["HfCl₄, hafnium tetrachloride", "HCl, hydrogen chloride"], "series": [{"series": "on several surfaces: HfCl₄ binds at X–H and loses Cl as HCl", "what_changes": "the surface", "here": "diamond(111), with one H on each top C atom"}, {"series": "on diamond(111), with one H on each top C atom: MCl₄ binds at C–H and loses Cl as HCl", "what_changes": "the central atom M", "here": "Hf"}, {"series": "on diamond(111), with one H on each top C atom: HfL₄ binds at C–H and loses L as HL", "what_changes": "the ligand L", "here": "Cl"}], "method": {"slab": "The slab was cut from the bulk crystal, with 3 bilayers and an H-capped back. The lowest bilayer and its H are held. The cell has r²SCAN+rVV10's own lattice constants. For this record DFT relaxed all but the 48 held atoms of the slab's 128 (C₉₆H₃₂), in a periodic cell of 10.06 by 10.06 Å at 120° (0.88 nm²) that is 25 Å high.", "dft": "Plane-wave PAW DFT in our DFT code, with a cutoff of 510 eV (around which the plane waves fade out), a 2×2 mesh of k-points shifted from Γ by 0.5 and 0.5 of a step, Gaussian smearing of 0.01 eV and a dipole correction. Each gas is one molecule in a box, at the same cutoff. Structures were converged on r²SCAN+rVV10's own forces, to 0.03 eV/Å unless a doubt says otherwise, by our optimiser, in which a learned potential only chooses the next point. Each energy is then a single point with a search for lower electronic states, magnetic ones included. The values in HSE06-D3(BJ), rev-vdW-DF2 and RPBE are such single points on r²SCAN+rVV10's structures, and not those methods' own minima or saddles. RPBE has no dispersion term, so can put a state that dispersion binds, as it does a large adsorbed molecule, far too high.", "search": "Paths were searched with the potential PET-MAD (PET-MAD-S 1.6, learned from r²SCAN without spin), with D3(BJ) added. From 2 choices of reacting atoms it relaxed 202 poses with the bonds half made, tried to climb from 14 of them to saddles, and drove the bonds from 20 other starts, and found 33 paths, repeats included. A second learned potential made 127 further searches for saddles and relaxed 200 poses of the adsorbed gas. 2 of the lowest paths were then tried in DFT. The record gives one that runs downhill from the gas if there is one, and otherwise the lowest, preferring those without side reactions. Each saddle has a negative curvature in DFT, and was followed down on both sides. A lower path, or another reaction altogether, may exist. Any barrier between the gas and the path's start wasn't searched for in DFT.", "clusters": "A value “on a cluster” is the slab's in HSE06-D3(BJ), plus the named method's less HSE06-D3(BJ)'s on C6H14Cl4Hf, which is cut from each structure around the reacting atoms, with H on its 11 cut bonds. A gas is its own cluster. Those runs are our DFT code's, all-electron and scalar-relativistic, with the functionals in x2c-TZVPPall with added diffuse functions, and with no counterpoise correction. Whatever the cluster leaves out, such as most of a molecule's binding by dispersion, stays the hybrid's. As a test of the cut, the change from r²SCAN+rVV10 to HSE06-D3(BJ) in the barrier differs by 0.15 eV between cluster and slab, or 4% of that value.", "zero_point_terms": "They are harmonic, from the vibrations of 10 atoms at and around the reacting bonds, with all the others held. Each is for r²SCAN+rVV10's own states, and needn't suit a method whose value is between others.", "warnings": "The optimiser's points go through the program's interface for dynamics, which can warn of a trajectory's energy whenever the search jumps to an unrelated structure. A real change of electronic state at a given structure shows against its single point, and is then listed as a doubt."}, "known_errors": ["This sort of step hasn't been checked against measurements. Where 17 of our saddles' energies from the gas were set against experiments, mostly for small molecules on silicon and metals, r²SCAN+rVV10 was off by 0.38 eV on average (70% of their mean size), and too low in 16. On the same structures the error was 0.30 eV (55%) in rev-vdW-DF2, 0.28 eV (51%) in RPBE.", "In 97 random steps of this kind, searched with one potential, a second search with twice the tries found a path more than 0.1 eV lower, or one with no barrier, in 16, where barriers averaged 0.9 eV. Three slower ones hadn't ended, and neither search can find a mechanism that wasn't among its routes.", "On our structures, mostly of non-metals, VASP's single points repeated 133 of r²SCAN+rVV10's barriers to 0.008 eV on average (1% of their mean size), and 159 reaction energies to 0.012 eV (1%). A finer k-mesh moved such values by under 0.01 eV on average (under 1%), and by 0.17 eV at most.", "Energies are electronic ones, extrapolated to no smearing, with no zero-point, thermal or entropy terms and no spin–orbit coupling. They hold for this slab and coverage, and the slab's size wasn't varied for this case."], "reacting_bonds": {"site_and_mechanism": "at a CH bonded to three C, with that group's own hydrogen", "bonds_to_form": ["H127–Cl131", "Hf129–C95"], "bonds_to_break": ["C95–H127"], "bonds_free_to_break_or_stay": ["Hf129–Cl131"]}, "outcome": "One saddle was found on the path.", "values": [{"quantity": "barrier", "definition": "The energy of the saddle less that of the adsorbed complex. The path itself starts 0.11 eV above the latter, and no barrier between those two was calculated.", "eV": {"r²SCAN+rVV10": 3.67, "HSE06-D3(BJ)": 3.58, "rev-vdW-DF2": 3.63, "RPBE": 4.51, "ωB97M-V on a cluster": 3.6}, "agreement": "The slab's 3 methods with dispersion span 0.09 eV, or 2% of r²SCAN+rVV10's value.", "zero_point_term_to_add_eV": {"r²SCAN+rVV10": -0.16}}, {"quantity": "saddle's energy from the gas", "definition": "The energy of the saddle less that of the reactants apart. It's negative where the saddle lies below the gas's level.", "eV": {"r²SCAN+rVV10": 3.27, "HSE06-D3(BJ)": 3.07, "rev-vdW-DF2": 3.29, "RPBE": 4.72, "ωB97M-V on a cluster": 3.12}, "agreement": "The slab's 3 methods with dispersion agree on the sign, and span 0.22 eV, or 7% of r²SCAN+rVV10's value. RPBE, without dispersion, has the same sign as r²SCAN+rVV10.", "zero_point_term_to_add_eV": {"r²SCAN+rVV10": -0.15}}, {"quantity": "reverse barrier", "definition": "The energy of the saddle less that of the path's end.", "eV": {"r²SCAN+rVV10": 1.08, "HSE06-D3(BJ)": 1.17, "rev-vdW-DF2": 1.09, "RPBE": 1.44, "ωB97M-V on a cluster": 1.17}, "agreement": "The slab's 3 methods with dispersion span 0.09 eV, or 8% of r²SCAN+rVV10's value.", "zero_point_term_to_add_eV": {"r²SCAN+rVV10": -0.01}}, {"quantity": "largest rise", "definition": "Each method's own largest rise from one state to a later one, between the reactants and the products, among the states that it calculated. In r²SCAN+rVV10 it's from the adsorbed complex to the saddle.", "eV": {"r²SCAN+rVV10": 3.67, "HSE06-D3(BJ)": 3.58, "rev-vdW-DF2": 3.63, "RPBE": 4.72, "ωB97M-V on a cluster": 3.6}, "agreement": "The slab's 3 methods with dispersion span 0.09 eV, or 2% of r²SCAN+rVV10's value.", "zero_point_term_to_add_eV": {"r²SCAN+rVV10": -0.16}}, {"quantity": "adsorption energy", "definition": "The energy of the adsorbed complex less that of the reactants apart. It's negative where the gas binds, before it reacts. Only places near the reacting sites were searched.", "eV": {"r²SCAN+rVV10": -0.4, "HSE06-D3(BJ)": -0.51, "rev-vdW-DF2": -0.34, "RPBE": 0.2, "ωB97M-V on a cluster": -0.48}, "agreement": "The slab's 3 methods with dispersion agree on the sign, and span 0.17 eV, or 42% of r²SCAN+rVV10's value. RPBE, without dispersion, has the opposite sign to r²SCAN+rVV10.", "zero_point_term_to_add_eV": {"r²SCAN+rVV10": 0.01}}, {"quantity": "reaction energy", "definition": "The energy of the products apart less that of the reactants apart. It's negative where the step releases energy. The surface after was relaxed from this path's end, and may not be in its lowest form.", "eV": {"r²SCAN+rVV10": 2.44, "HSE06-D3(BJ)": 2.17, "rev-vdW-DF2": 2.43, "RPBE": 3.22, "ωB97M-V on a cluster": 2.19}, "agreement": "The slab's 3 methods with dispersion agree on the sign, and span 0.27 eV, or 11% of r²SCAN+rVV10's value. RPBE, without dispersion, has the same sign as r²SCAN+rVV10.", "zero_point_term_to_add_eV": {"r²SCAN+rVV10": -0.18}}, {"quantity": "reaction energy before anything leaves", "definition": "The energy of the path's end less that of the reactants apart.", "eV": {"r²SCAN+rVV10": 2.19, "HSE06-D3(BJ)": 1.9, "rev-vdW-DF2": 2.21, "RPBE": 3.27, "ωB97M-V on a cluster": 1.95}, "agreement": "The slab's 3 methods with dispersion agree on the sign, and span 0.31 eV, or 14% of r²SCAN+rVV10's value. RPBE, without dispersion, has the same sign as r²SCAN+rVV10.", "zero_point_term_to_add_eV": {"r²SCAN+rVV10": -0.14}}, {"quantity": "desorption energy of what leaves", "definition": "The energy of the products apart less that of the path's end. It includes the surface's relaxation afterwards, and no barrier to it was searched for.", "eV": {"r²SCAN+rVV10": 0.24, "HSE06-D3(BJ)": 0.27, "rev-vdW-DF2": 0.22, "RPBE": -0.05, "ωB97M-V on a cluster": 0.24}, "agreement": "The slab's 3 methods with dispersion agree on the sign, and span 0.05 eV, or 21% of r²SCAN+rVV10's value. RPBE, without dispersion, has the opposite sign to r²SCAN+rVV10.", "zero_point_term_to_add_eV": {"r²SCAN+rVV10": -0.03}}], "rate_constants": {"about": "log₁₀ of rates in s⁻¹ over one saddle at one site, by harmonic transition-state theory. Each takes its method's energies, and r²SCAN+rVV10's quantum vibrations of the atoms that the zero-point terms cover, with those under 50 cm⁻¹ raised to that. The spread is that of the methods with dispersion. It isn't the whole error, since tunnelling, other paths, anharmonic motion and the other atoms' entropy are left out. None is given where a barrier is too low for the theory, or from a molecule that the method binds by under 3kT. They haven't been checked against measurements, and aren't rates of growth or etching.", "tables": [{"of": "From the gas over the saddle. It's for a free site and an ideal gas at 1 Torr, and holds while adsorbed molecules mostly desorb again. None is given where they would mostly fill the site.", "rates": [{"celsius": 100, "log10_per_second": {"r²SCAN+rVV10": -42.5, "HSE06-D3(BJ)": -39.8, "rev-vdW-DF2": -42.8, "RPBE": -62.0, "ωB97M-V on a cluster": -40.4}, "spread_in_decades": 3.0}, {"celsius": 200, "log10_per_second": {"r²SCAN+rVV10": -33.3, "HSE06-D3(BJ)": -31.2, "rev-vdW-DF2": -33.6, "RPBE": -48.7, "ωB97M-V on a cluster": -31.7}, "spread_in_decades": 2.4}, {"celsius": 300, "log10_per_second": {"r²SCAN+rVV10": -27.3, "HSE06-D3(BJ)": -25.6, "rev-vdW-DF2": -27.5, "RPBE": -40.1, "ωB97M-V on a cluster": -26.0}, "spread_in_decades": 1.9}, {"celsius": 400, "log10_per_second": {"r²SCAN+rVV10": -23.1, "HSE06-D3(BJ)": -21.6, "rev-vdW-DF2": -23.3, "RPBE": -33.9, "ωB97M-V on a cluster": -22.0}, "spread_in_decades": 1.7}]}, {"of": "From the adsorbed complex over the saddle. The molecule can desorb instead, so this doesn't rank gases by how readily they react.", "rates": [{"celsius": 100, "log10_per_second": {"r²SCAN+rVV10": -35.7, "HSE06-D3(BJ)": -34.5, "rev-vdW-DF2": -35.2, "RPBE": null, "ωB97M-V on a cluster": -34.7}, "spread_in_decades": 1.2}, {"celsius": 200, "log10_per_second": {"r²SCAN+rVV10": -25.6, "HSE06-D3(BJ)": -24.7, "rev-vdW-DF2": -25.2, "RPBE": null, "ωB97M-V on a cluster": -24.8}, "spread_in_decades": 0.9}, {"celsius": 300, "log10_per_second": {"r²SCAN+rVV10": -19.1, "HSE06-D3(BJ)": -18.3, "rev-vdW-DF2": -18.7, "RPBE": null, "ωB97M-V on a cluster": -18.4}, "spread_in_decades": 0.8}, {"celsius": 400, "log10_per_second": {"r²SCAN+rVV10": -14.4, "HSE06-D3(BJ)": -13.7, "rev-vdW-DF2": -14.1, "RPBE": null, "ωB97M-V on a cluster": -13.8}, "spread_in_decades": 0.7}]}, {"of": "Backwards from the path's end over the saddle. The molecule can desorb instead, so this doesn't rank gases by how readily they react.", "rates": [{"celsius": 100, "log10_per_second": {"r²SCAN+rVV10": -3.2, "HSE06-D3(BJ)": -4.5, "rev-vdW-DF2": -3.4, "RPBE": null, "ωB97M-V on a cluster": -4.4}, "spread_in_decades": 1.3}, {"celsius": 200, "log10_per_second": {"r²SCAN+rVV10": -0.3, "HSE06-D3(BJ)": -1.3, "rev-vdW-DF2": -0.4, "RPBE": null, "ωB97M-V on a cluster": -1.2}, "spread_in_decades": 1.0}, {"celsius": 300, "log10_per_second": {"r²SCAN+rVV10": 1.7, "HSE06-D3(BJ)": 0.8, "rev-vdW-DF2": 1.6, "RPBE": null, "ωB97M-V on a cluster": 0.9}, "spread_in_decades": 0.9}, {"celsius": 400, "log10_per_second": {"r²SCAN+rVV10": 3.0, "HSE06-D3(BJ)": 2.3, "rev-vdW-DF2": 2.9, "RPBE": null, "ωB97M-V on a cluster": 2.3}, "spread_in_decades": 0.7}]}]}, "notes": ["A separate search over sites and conformers found no product of this equation alone that lies more than 0.05 eV below this path's."], "states": {"about": "All of these are r²SCAN+rVV10's, unless a key names another method. An atom's number is its place in the cell, and a bonded neighbour is any atom within about 1.3 times the sum of the covalent radii, which at a saddle can be a mere contact. Energies count from the surface before the step, with any arriving gas far away. An imaginary wavenumber is from DFT's curvature along a direction that the optimiser's model gave, so its size is a lower limit. Stiff vibrations are the harmonic ones above 1300 cm⁻¹, of the atoms around the reacting bonds alone. A slab's gap and edges are those of the whole thin slab at its k-points, surface states and underside included, so they aren't the material's own. Those points omit Γ, so they can overstate even the slab's gap, and serve only to compare states. Where a molecule has no bound empty level, its LUMO is a state of its box. The dipole is the whole cell's, and is positive where its positive end is on top.", "in_order": [{"state": "the surface before the step", "is": "a minimum", "lengths_Å": {"C95–H127": 1.1}, "stiff_vibrations_per_cm": [1312, 1316, 2924], "bonded_neighbours_Å": {"C95": "H127 1.10, C75 1.53, C74 1.53, C79 1.53", "H127": "C95 1.10"}, "bader_charges_e": {"C95": 0.02, "H127": -0.04}, "gap_eV": {"r²SCAN+rVV10": 3.38, "HSE06-D3(BJ)": 3.79}, "band_edges_from_the_vacuum_eV": {"r²SCAN+rVV10": {"highest_filled": -3.97, "lowest_empty": -0.59}, "HSE06-D3(BJ)": {"highest_filled": -4.4, "lowest_empty": -0.61}}, "dipole_e_Å": -0.02}, {"state": "the arriving gas", "is": "a molecule of HfCl₄", "lengths_Å": {"Hf129–Cl131": 2.3}, "bonded_neighbours_Å": {"Hf129": "Cl133 2.30, Cl130 2.30, Cl132 2.30, Cl131 2.30", "Cl131": "Hf129 2.30"}, "bader_charges_e": {"Hf129": 2.39, "Cl131": -0.6}, "homo_lumo_gap_eV": {"r²SCAN+rVV10": 5.88, "HSE06-D3(BJ)": 6.82}}, {"state": "the adsorbed complex", "is": "a minimum off the path, the lowest that was found with the gas whole, which may lie at another site", "energy_eV": -0.4, "lengths_Å": {"Hf129–Cl131": 2.3, "Cl131–H122": 3.02, "Cl132–H116": 3.02}, "stiff_vibrations_per_cm": [1309, 1313, 2928], "bonded_neighbours_Å": {"H116": "C84 1.10", "H122": "C90 1.10", "Hf129": "Cl133 2.30, Cl130 2.30, Cl131 2.30, Cl132 2.30", "Cl131": "Hf129 2.30", "Cl132": "Hf129 2.30"}, "bader_charges_e": {"H116": -0.03, "H122": -0.03, "Hf129": 2.39, "Cl131": -0.6, "Cl132": -0.6, "sum over the atoms from the gas": -0.02}, "gap_eV": {"r²SCAN+rVV10": 1.15, "HSE06-D3(BJ)": 1.92}, "dipole_e_Å": -0.03}, {"state": "the path's start", "is": "a minimum", "energy_eV": -0.3, "lengths_Å": {"H127–Cl131": 3.66, "Hf129–C95": 5.16, "C95–H127": 1.1, "Hf129–Cl131": 2.3}}, {"state": "the saddle", "is": "a saddle", "energy_eV": 3.27, "lengths_Å": {"H127–Cl131": 1.36, "Hf129–C95": 2.56, "C95–H127": 2.19, "Hf129–Cl131": 2.76}, "angles_deg": {"C95–H127–Cl131": 161, "Hf129–Cl131–H127": 58, "H127–C95–Hf129": 59, "Cl131–Hf129–C95": 82}, "imaginary_wavenumber_per_cm": 147, "stiff_vibrations_per_cm": [2034], "bonded_neighbours_Å": {"C95": "C79 1.55, C75 1.55, C74 1.55, Hf129 2.56", "H127": "Cl131 1.36", "Hf129": "H115 2.29, H116 2.29, Cl133 2.35, Cl132 2.35, Cl130 2.38, Cl131 2.76, C95 2.56", "Cl131": "H127 1.36, Hf129 2.76"}, "bader_charges_e": {"C95": -0.43, "H127": 0.29, "Hf129": 2.34, "Cl131": -0.36}, "gap_eV": {"r²SCAN+rVV10": 1.76, "HSE06-D3(BJ)": 2.63}, "dipole_e_Å": -0.59, "other_bonds_since_the_reactants": "H115–Hf129 and H116–Hf129 formed"}, {"state": "the path's end", "is": "a minimum", "energy_eV": 2.19, "lengths_Å": {"H127–Cl131": 1.29, "Hf129–C95": 2.31, "C95–H127": 5.33, "Hf129–Cl131": 5.14}, "stiff_vibrations_per_cm": [2828], "bonded_neighbours_Å": {"C95": "C74 1.55, C79 1.55, C75 1.55, Hf129 2.31", "H127": "Cl131 1.29", "Hf129": "C95 2.31, Cl130 2.31, Cl133 2.32, Cl132 2.35", "Cl131": "H127 1.29"}, "bader_charges_e": {"C95": -0.45, "H127": 0.32, "Hf129": 2.33, "Cl131": -0.33}, "gap_eV": {"r²SCAN+rVV10": 1.74, "HSE06-D3(BJ)": 2.59}, "dipole_e_Å": -0.46}, {"state": "the surface after the step", "is": "a minimum", "lengths_Å": {"Hf129–C95": 2.31}, "bonded_neighbours_Å": {"C95": "C74 1.55, C79 1.55, C75 1.55, Hf129 2.31", "Hf129": "C95 2.31, Cl133 2.32, Cl130 2.32, Cl132 2.32"}, "bader_charges_e": {"C95": -0.45, "Hf129": 2.33}, "gap_eV": {"r²SCAN+rVV10": 1.87, "HSE06-D3(BJ)": 2.72}, "band_edges_from_the_vacuum_eV": {"r²SCAN+rVV10": {"highest_filled": -4.79, "lowest_empty": -2.93}, "HSE06-D3(BJ)": {"highest_filled": -5.27, "lowest_empty": -2.55}}, "dipole_e_Å": -0.42}, {"state": "the leaving gas", "is": "a molecule of HCl", "lengths_Å": {"H127–Cl131": 1.28}, "stiff_vibrations_per_cm": [2970], "bonded_neighbours_Å": {"H127": "Cl131 1.28", "Cl131": "H127 1.28"}, "bader_charges_e": {"H127": 0.29, "Cl131": -0.29}, "homo_lumo_gap_eV": {"r²SCAN+rVV10": 7.77, "HSE06-D3(BJ)": 8.29}}]}, "structures": {"about": "Positions in Å of the reacting groups and the atoms that hold them, with the vacuum along +z. The slab is periodic in its plane, so two bonded atoms may be printed a cell apart. The minima and saddles are r²SCAN+rVV10's.", "the path's start": "C74 1.26 -0.73 11.21; C75 0.00 1.45 11.21; C79 2.52 1.45 11.21; C95 1.26 0.73 11.70; H115 3.78 0.73 12.81; H116 2.52 2.91 12.81; H127 1.25 0.73 12.80; Hf129 0.84 0.34 16.82; Cl130 2.47 1.23 15.47; Cl131 -0.83 -0.57 15.52; Cl132 1.74 -1.30 18.16; Cl133 -0.05 2.00 18.15", "the saddle": "C74 1.26 -0.72 11.25; C75 0.01 1.45 11.25; C79 2.51 1.45 11.24; C95 1.26 0.73 11.80; H115 3.87 0.68 12.80; H116 2.53 3.01 12.80; H127 0.15 0.09 13.58; Hf129 2.12 1.22 14.17; Cl130 4.08 2.36 14.89; Cl131 -0.19 -0.12 14.87; Cl132 2.94 -0.72 15.21; Cl133 0.84 2.89 15.21", "the path's end": "C74 1.26 -0.72 11.23; C75 0.00 1.45 11.24; C79 2.51 1.45 11.24; C95 1.26 0.72 11.78; H115 3.82 0.71 12.80; H116 2.52 2.95 12.80; H127 -0.86 -2.52 15.43; Hf129 1.27 0.61 14.08; Cl130 3.03 1.69 15.11; Cl131 -2.03 -3.07 15.50; Cl132 1.32 -1.50 15.12; Cl133 -0.56 1.59 15.11"}, "run_times": ["search for the step's paths with the learned potential PET-MAD and D3(BJ) (133 atoms): 4,727 s on 16 vCPUs (AMD EPYC).", "first guesses at the step's saddles with the learned potential PET-MAD and D3(BJ) (133 atoms): 638 s on 16 vCPUs (AMD EPYC).", "searches for saddles and their ends with a learned potential, and not DFT, 3 runs (133 atoms): 15 to 140 s each on one shared H100.", "turning groups about their bonds, with no energies: 3 s on 4 vCPUs (AMD EPYC).", "relaxations with a learned potential, and not DFT, 2 runs (131 to 133 atoms): 18 to 34 s each on one shared H100.", "checks of the proposed structures with the learned potential PET-MAD and D3(BJ), 2 runs (133 atoms): 27 to 79 s each on 8 vCPUs (AMD EPYC).", "r²SCAN+rVV10 relaxation in our DFT code, with the learned potential PET-MAD choosing the steps, 7 runs (128 to 133 atoms): 41 to 178 s each on 16 vCPUs (AMD EPYC, Intel Xeon).", "r²SCAN+rVV10 single point in our DFT code, with a search for lower electronic states, 10 runs (128 to 133 atoms): 69 to 192 s each on 16 vCPUs (AMD EPYC, Intel Xeon).", "r²SCAN+rVV10 relaxation of a molecule in our DFT code, with the learned potential PET-MAD choosing the steps, 2 runs (2 to 5 atoms): 16 to 27 s each on 8 vCPUs (AMD EPYC).", "r²SCAN+rVV10 single point of a molecule in our DFT code, with a search for lower electronic states, 2 runs (2 to 5 atoms): 23 to 28 s each on 8 vCPUs (AMD EPYC, Intel Xeon).", "r²SCAN+rVV10 search for saddles and their ends in our DFT code, with the learned potential PET-MAD choosing the steps (133 atoms): 766 s on 16 vCPUs (AMD EPYC).", "search for the lowest product with the learned potential PET-MAD and D3(BJ) (133 atoms): 311 s on 16 vCPUs (AMD EPYC).", "rev-vdW-DF2 single point of a molecule in our DFT code, with a search for lower electronic states, 2 runs (2 to 5 atoms): 10 to 20 s each on 8 vCPUs (AMD EPYC).", "RPBE single point of a molecule in our DFT code, with a search for lower electronic states, 2 runs (2 to 5 atoms): 10 to 11 s each on 8 vCPUs (AMD EPYC, Intel Xeon).", "HSE06-D3(BJ) single point of a molecule in our DFT code, with a search for lower electronic states, 2 runs (2 to 5 atoms): 17 to 24 s each on 8 vCPUs (AMD EPYC).", "rev-vdW-DF2 single point in our DFT code, with a search for lower electronic states (128 atoms): 32 s on 16 vCPUs (AMD EPYC).", "RPBE single point in our DFT code, with a search for lower electronic states (128 atoms): 52 s on 16 vCPUs (AMD EPYC).", "HSE06-D3(BJ) single point in our DFT code, with a search for lower electronic states (128 atoms): 16 s on one H200.", "rev-vdW-DF2 single points on 4 structures in our DFT code, with a search for lower electronic states (133 atoms): 280 s on 16 vCPUs (AMD EPYC).", "RPBE single points on 4 structures in our DFT code, with a search for lower electronic states (133 atoms): 141 s on 16 vCPUs (AMD EPYC).", "HSE06-D3(BJ) single points on 4 structures in our DFT code, with a search for lower electronic states (133 atoms): 51 s on one H200.", "r²SCAN+rVV10 force constants by finite differences in our DFT code, 5 runs (128 to 133 atoms): 259 to 641 s each on 16 vCPUs (AMD EPYC).", "r²SCAN+rVV10 force constants by finite differences in our DFT code, 2 runs (2 to 5 atoms): 49 to 83 s each on 8 vCPUs (AMD EPYC, Intel Xeon).", "single points of a molecule or a capped cluster in HSE06-D3(BJ), ωB97M-V, r²SCAN+rVV10, in a triple-zeta basis, in our DFT code, 7 runs (2 to 25 atoms): 3 to 45 s each on 8 vCPUs (AMD EPYC)."]}